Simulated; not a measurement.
{"property": "core-level binding energies and their shifts (XPS)", "surface": "bare W(110)", "species": "MoCl5 (molybdenum pentachloride), adsorbed whole. Its Mo is bonded to 2 W of the surface; 2 of its Cl are each bonded to 1 W of the surface; 2 of its Cl are each bonded to 3 W of the surface.", "structure_from": "r²SCAN+rVV10 in our DFT code relaxed it, after a search with a learned potential. It's the lowest structure found in which the adsorbate stays whole, but the search also met a lower product of a reaction. In that functional it lies at -6.56 eV from the clean slab and the free adsorbate.", "series": ["Core levels after adsorption of compounds of Mo on bare W(110), changing the ligands", "Core levels after adsorption of the compounds MCl5 on bare W(110), changing the central atom M", "Core levels after adsorption of MoCl5 on the close-packed faces of bare metals, changing the metal", "Core levels after adsorption of MoCl5 on the metals, nitrides and oxides that meet in selective deposition, changing the surface"], "slab": "The slab was cut from the bulk crystal, with 4 atomic layers. The lowest 2 are held at the bulk's places. Here its cell has 64 W, Mo and 5 Cl in all, on 1.13 nm², which makes 0.88 of the added species per nm².", "definition": "A binding energy is the energy that takes one electron out of that atom's core shell, with the other electrons relaxed and the nuclei held, as in the main line of an X-ray photoelectron spectrum (XPS). It counts from the Fermi level. For a shift from a gas, the clean face's work function is added. A shift is this line less the other, so that a positive one is a higher binding energy. Its initial-state part is the change in the depth of the shell's Kohn–Sham level without a hole, and its final-state part is the rest, which is negative where the hole is better screened. Satellites, multiplets and vibrations are left out.", "method": "Plane-wave PAW DFT in VASP 6.6.1, in r²SCAN, RPBE and PBEsol, all on that one structure, with a cutoff of 450 eV, real-space projectors, Gaussian smearing of 0.15 eV, a Γ-centred 3×3 mesh, and the Coulomb kernel cut off across the vacuum. The PAW files are W_sv_GW, Mo_sv and Cl_GW. Each energy is the difference of two self-consistent total energies, with and without the hole (ΔSCF). The hole is spherical and has no spin, and the rest of the core is frozen. The runs are spin-polarised, with a free moment. The electron goes to the Fermi level. Our own classical correction, for a charge and its mirror image with the calculated dipole, takes out the repulsion of the hole's periodic images. Where a run lost the species' moment, it was started again with a moment held at first and then freed, and the lower state is used, unless that start failed or strongly magnetised the slab. Charges are Bader's, from critic2, and count the hole's own. They're only a rough guide to a shift, since a hole makes its atom's basin swell, and the border between two atoms of one element moves easily. So a species' gain of Bader electrons overstates what the hole draws from the slab, most of all where its atom is bonded to the surface. A bond here is a distance within about 0.4 Å of the sum of two covalent radii.", "scale": "The calculation gives only differences, so each functional is made to match one measured line of each element, which no shift depends on: Mo 3d5/2 at 227.9 eV from the Fermi level in molybdenum (as given by the X-Ray Data Booklet); Cl 2p3/2 at 207.39 eV in HCl gas (as given by Beach, 1985); W 4f7/2 at 31.4 eV from the Fermi level in tungsten (as given by the X-Ray Data Booklet).", "known_errors": "Our lab check was on faces of metals, clean and with atoms or small molecules. r²SCAN missed 19 measured shifts of the substrate's own top atoms by 0.07 eV on average, or 20% of their mean size (RPBE by 0.06 eV and PBEsol by 0.06 eV), and by 0.1 at most, and had the right sign in 15 of the 15 of 0.2 eV or more. It missed 34 binding energies by 0.20 eV on average, or 0.05% (RPBE by 0.26 eV and PBEsol by 0.27 eV), and by 0.7 at most. In a change of those from one species or surface to another it missed by 0.29 eV, or 23% of the changes' mean size. That met our own marks. It had no case like this one, with such a species on this sort of substrate, so these values' errors may be larger. A transition metal's own line in a compound is less sure: r²SCAN missed 6 measured shifts of Ti, Cr, Fe and Co between gases by 0.45 eV on average, or 18% (HSE06 by 0.30 eV). The scale of Mo is set in a metallic crystal, and carries over to other materials less well. On such scales r²SCAN's binding energies of gases were off from measurements by -0.1 to +0.1 eV for Sn, -1.2 to -0.3 eV for Ti, -1.1 to -0.3 eV for Cr, +0.3 to +0.4 eV for Fe and +0.2 to +0.9 eV for Co (at most 0.3%), and no other element was tested. A distance between such a line and another element's has that error too, and shifts between like compounds should be surer. On the molecules by which we chose the PAW files, r²SCAN's shifts differed on average from those of all-electron PySCF, whose whole core relaxes, by 0.17 eV for Mo (3%; 4 molecules; 0.04 eV in the final-state part alone), 0.09 eV for Cl (3%; 7 molecules; 0.03 eV in the final-state part alone) and 0.07 eV for W (1%; 4 molecules; 0.03 eV in the final-state part alone). In tests on Al, Cu or Ru, a line moved by 0.02 eV on average and 0.07 at most with the holes twice as far apart, at the same coverage (6 holes, in PBEsol); by 0.01 eV on average and 0.02 at most with a finer k-mesh (6 holes, in PBEsol); by 0.04 eV on average and 0.14 at most with a cutoff of 600 eV and exact projectors (6 holes, in r²SCAN). At the top of a tall species the holes' distance moved one by 0.11 eV. No thicker slab of a metal was tested. No shift of a surface species from a free molecule was checked against measurements, and such a one also has the error of the face's vacuum level. The lines are for this coverage, and include the field of the species in the other cells. In three PBEsol tests outside metals, a quarter of the coverage moved a line by 0.14 to 0.37 eV, or 14 to 27% of the species' change to the vacuum level. A line also depends on its structure: bonds 0.02 Å shorter moved one molecule's Hf 4f by 0.22 eV.", "substrate": {"about": "Its own lines are of a hole in a supercell of 64 atoms of the bulk crystal, at the slab's calculated lattice. The scales' crystals have lattices of their own, so even a pure metal's line can differ a little from the one that sets its scale.", "binding_energy_eV": {"W 4f7/2": {"r²SCAN": 31.39, "RPBE": 31.39, "PBEsol": 31.39}}, "clean_face's_work_function_eV": {"r²SCAN": 4.92, "RPBE": 4.68, "PBEsol": 4.92}, "work_function_with_the_species_in_r²SCAN_eV": 5.58}, "lines": [{"line": "Mo 3d5/2", "atom": "Mo1", "which_is": "Mo in MoCl5, bonded to 5 Cl, and to 2 W of the surface", "atoms_like_it_with_itself": 1, "bond_lengths_ang": {"Cl": [2.39, 2.47, 2.48, 2.58, 2.59], "surface W": [2.63, 2.63]}, "height_over_the_clean_face's_outermost_heavy_atom_ang": 2.2, "doubt": "The atom has a moment, so its measured line is split by the hole's spin, and this is only about the mean of those parts.", "binding_energy_eV": {"r²SCAN": 227.95, "RPBE": 227.91, "PBEsol": 227.93}, "shifts": [{"from": "free Mo(CO)6's Mo bonded to 6 C", "eV": {"r²SCAN": -1.98, "RPBE": -2.12, "PBEsol": -1.94}, "initial-state_part_in_r²SCAN_eV": 1.37, "final-state_part_in_r²SCAN_eV": -3.35}], "in_r²SCAN": {"bader_charge_without_and_with_the_hole_e": [1.16, 0.73], "species'_gain_of_bader_electrons_with_the_hole": 1.25, "moment_without_and_with_the_hole_muB": [0.84, 0.0], "correction_for_the_hole's_images_already_included_eV": 0.0}}, {"line": "Cl 2p3/2", "atom": "Cl2", "which_is": "Cl in MoCl5, bonded to Mo, and to 3 W of the surface", "atoms_like_it_with_itself": 2, "bond_lengths_ang": {"Mo": [2.58], "surface W": [2.52, 2.69, 2.83]}, "height_over_the_clean_face's_outermost_heavy_atom_ang": 2.1, "binding_energy_eV": {"r²SCAN": 199.56, "RPBE": 199.56, "PBEsol": 199.61}, "shifts": [{"from": "free HCl's Cl bonded to H", "eV": {"r²SCAN": -2.92, "RPBE": -3.15, "PBEsol": -2.86}, "initial-state_part_in_r²SCAN_eV": 1.58, "final-state_part_in_r²SCAN_eV": -4.5}], "in_r²SCAN": {"bader_charge_without_and_with_the_hole_e": [-0.61, -0.1], "species'_gain_of_bader_electrons_with_the_hole": 0.66, "correction_for_the_hole's_images_already_included_eV": 0.0}}, {"line": "Cl 2p3/2", "atom": "Cl3", "which_is": "Cl in MoCl5, bonded to Mo, and to W of the surface", "atoms_like_it_with_itself": 2, "bond_lengths_ang": {"Mo": [2.47], "surface W": [2.41]}, "height_over_the_clean_face's_outermost_heavy_atom_ang": 2.5, "binding_energy_eV": {"r²SCAN": 198.66, "RPBE": 198.7, "PBEsol": 198.75}, "shifts": [{"from": "free HCl's Cl bonded to H", "eV": {"r²SCAN": -3.82, "RPBE": -4.0, "PBEsol": -3.72}, "initial-state_part_in_r²SCAN_eV": 0.56, "final-state_part_in_r²SCAN_eV": -4.38}], "in_r²SCAN": {"bader_charge_without_and_with_the_hole_e": [-0.56, -0.05], "species'_gain_of_bader_electrons_with_the_hole": 0.7, "correction_for_the_hole's_images_already_included_eV": -0.01}}, {"line": "Cl 2p3/2", "atom": "Cl4", "which_is": "Cl in MoCl5, bonded to Mo", "atoms_like_it_with_itself": 1, "bond_lengths_ang": {"Mo": [2.39]}, "height_over_the_clean_face's_outermost_heavy_atom_ang": 4.6, "doubt": "The hole draws much of an electron from the slab, although it lies over 4 Å above the surface. That state may be weak in a spectrum, whose main line would then lie higher.", "binding_energy_eV": {"r²SCAN": 196.93, "RPBE": 197.04, "PBEsol": 197.09}, "shifts": [{"from": "free HCl's Cl bonded to H", "eV": {"r²SCAN": -5.54, "RPBE": -5.67, "PBEsol": -5.38}, "initial-state_part_in_r²SCAN_eV": -1.71, "final-state_part_in_r²SCAN_eV": -3.83}], "in_r²SCAN": {"bader_charge_without_and_with_the_hole_e": [-0.59, 0.01], "species'_gain_of_bader_electrons_with_the_hole": 0.86, "correction_for_the_hole's_images_already_included_eV": -0.12}}, {"line": "W 4f7/2", "atom": "W5", "which_is": "surface W bonded to 10 W, and to Cl and Mo of the species", "atoms_like_it_with_itself": 2, "bond_lengths_ang": {"W": "2.66 to 3.22", "species Cl": [2.52], "species Mo": [2.63]}, "height_over_the_clean_face's_outermost_heavy_atom_ang": 0.0, "binding_energy_eV": {"r²SCAN": 31.15, "RPBE": 31.12, "PBEsol": 31.13}, "shifts": [{"from": "the substrate's own line", "eV": {"r²SCAN": -0.24, "RPBE": -0.27, "PBEsol": -0.26}, "initial-state_part_in_r²SCAN_eV": -0.19, "final-state_part_in_r²SCAN_eV": -0.05}], "in_r²SCAN": {"bader_charge_without_and_with_the_hole_e": [0.14, -0.45], "correction_for_the_hole's_images_already_included_eV": 0.0}}, {"line": "W 4f7/2", "atom": "W6", "which_is": "surface W bonded to 10 W, and to Cl of the species", "atoms_like_it_with_itself": 6, "bond_lengths_ang": {"W": "2.68 to 3.19", "species Cl": [2.7]}, "height_over_the_clean_face's_outermost_heavy_atom_ang": 0.0, "binding_energy_eV": {"r²SCAN": 31.23, "RPBE": 31.23, "PBEsol": 31.25}, "shifts": [{"from": "the substrate's own line", "eV": {"r²SCAN": -0.16, "RPBE": -0.16, "PBEsol": -0.14}, "initial-state_part_in_r²SCAN_eV": 0.04, "final-state_part_in_r²SCAN_eV": -0.2}], "in_r²SCAN": {"bader_charge_without_and_with_the_hole_e": [0.09, -0.47], "range_of_the_like_atoms'_initial-state_shifts_from_this_one_eV": [-0.03, 0.19], "correction_for_the_hole's_images_already_included_eV": 0.0}}], "agreement_of_the_functionals": {"shifts_whose_sign_they_agree_on": 6, "shifts_whose_sign_they_disagree_on": 0, "their_mean_span": "0.18 eV, or 7% of the shifts' mean size"}, "clean_face's_top_atoms'_binding_energies_in_r²SCAN_eV": ["W bonded to 10 W, 0.0 Å deep: 31.16", "W bonded to 14 W, 2.2 Å deep: 31.40"], "structure": {"about": "In Å, with z along the outward normal. The atoms with lines are numbered, and the rest of the species and the slab's nearest atoms follow.", "cell_ang": [[10.951, 0.0, 0.0], [-3.65, 10.325, 0.0], [0.0, 0.0, 22.0]], "atoms": ["Mo1 0.00 0.00 0.00", "Cl2 -2.43 0.86 -0.12", "Cl3 0.60 2.38 0.33", "Cl4 0.01 -0.01 2.39", "W5 1.39 0.02 -2.23", "W6 2.34 -2.60 -2.18", "Cl -0.60 -2.38 0.33", "Cl 2.43 -0.87 -0.12", "W -0.48 -2.59 -2.07", "W 0.48 2.58 -2.07", "W -1.39 -0.04 -2.23", "W 2.28 1.30 -4.38", "W 0.45 -1.30 -4.36", "W 3.20 -1.30 -4.36", "W -2.34 2.59 -2.18", "W 1.35 -3.87 -4.35", "W 3.20 -5.16 -2.22", "W 5.05 -2.60 -2.21", "W 4.15 0.00 -2.18", "W -4.15 -0.01 -2.18", "W 4.10 -3.88 -4.37", "W -0.45 1.29 -4.36", "W 3.21 2.59 -2.24", "W 0.45 -5.18 -2.22"]}, "run_times": ["the ground state of a slab in VASP, in PBEsol and then RPBE and then r²SCAN (70 atoms): 7,719 s on 16 vCPUs (AMD EPYC).", "the ground state of a slab in VASP, in r²SCAN and then RPBE and then PBEsol (70 atoms): 6,641 s on 16 vCPUs (AMD EPYC).", "a core hole of a slab in VASP, in PBEsol and then RPBE and then r²SCAN, 6 runs (70 atoms): 11,591 to 23,984 s each on 16 vCPUs (AMD EPYC, Intel Xeon).", "a core hole of a slab in VASP, in r²SCAN and then RPBE and then PBEsol, 5 runs (70 atoms): 13,770 to 19,831 s each on 16 vCPUs (AMD EPYC, Intel Xeon)."]}